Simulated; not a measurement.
{"property": "binding energies and charge levels of a defect pair", "host": "rock-salt MgO", "formula": "MgO", "space_group": "Fm-3m", "defect": "a vacancy of O next to a vacancy of O", "symbol": "v_O–v_O", "method": "The defects' values and the gaps are calculated by DFT, and not measured. The main ones are the hybrid HSE06's, with PBE0's and r²SCAN's beside them where those were obtained. The program is the DFT code, a plane-wave PAW code, at 420 eV, with one mean-value k-point in each supercell. In every functional the cell is held at r²SCAN's lattice, and the host's sites and the distances between them are r²SCAN's. At each charge r²SCAN relaxed many starts in the small cell (sites, bonds made or broken, spins and random moves), and the best of those in the main cell. HSE06 then relaxed the best few at the charges that might be stable, with further starts where a carrier might settle on one atom. PBE0, whose gap is wider, relaxed HSE06's lowest states again. Charged cells have Kumagai and Oba's correction (Phys. Rev. B 89, 195205), by our own code, with the static permittivity. Band edges are the perfect crystal's in the same functional, a hybrid's from a coarse mesh plus r²SCAN's change to a fine one, and they aren't shifted to the measured gap. As a check of the size, r²SCAN's lowest structures were relaxed again in the large cell. There is no spin–orbit coupling, dispersion term or vibrational energy. Each run's spin is collinear and fixed. Open shells with no net spin were tried only on dangling bonds in a covalent crystal, or where some moments had turned over by themselves. Holes on separate anions were mostly tried only with parallel spins, so their net spin is undecided.", "known_error": "Against 60 measured levels of pairs, most of them in Si and none a deep one in an oxide, this method's HSE06 missed by 0.09 eV on average and by at most 0.42, so close levels or spins may be in the wrong order, and 14 of the 60 came out metastable or at or beyond a band's edge. Against 18 measured binding energies HSE06 missed by 0.21 eV on average and by at most 0.74, nearly always binding too strongly. Other functionals' values weren't checked against measurements. Levels in wide-gap oxides and nitrides are probably less sure, since they move with the share of exact exchange. The large cell moved about 95% of r²SCAN's levels and bindings by 0.09 eV or less, though it tends to move a layered host's further. Searching 61 defects again, with three times the random moves, found a lower state in HSE06 for 5 of them, by 0.2 to 0.5 eV, and at 7 of 183 stable charges.", "definitions": "The two parts are nearest neighbours of their kinds of site, and an interstitial lies beside its partner or on an atom beside it. A binding energy is the separate parts' energy less the pair's, so it's positive where they attract. At a fixed charge the parts share it in the cheapest way that their counted states allow, which may leave a hole (h⁺) or an electron (e⁻) to the crystal. At a given Fermi level each has its own stable charge, and electrons come and go at that level. A neutral defect is the lowest of its neutral state and its charged ones with their carriers given to the crystal, at the band's edge or self-trapped. Each charge has the lowest sites, shape and spin that were found for it, so a level may join states on unlike sites. Levels are thermodynamic. Stable charges, structures and unlabelled values are HSE06's. A level at or just beyond an edge is of a localised state, and may lie inside the real gap, above all where HSE06's is too narrow. Another functional's values are for the same charges, from its own valence band, and may lie outside its own gap. They're left out where no such state was obtained in it, or its lowest isn't counted. A state isn't counted if a carrier has over 30% of its weight spread on the far half of the atoms, so shallow, hydrogen-like levels are missing, and such a donor or acceptor shows as charged across the gap. Nor is one in which the host breaks down at an extreme charge, by joining its anions with more holes than the parts bring or by further atoms leaving their sites, though most that have a milder charge's shape do count, as do most pairs with v_O at +2. Such states weren't searched in full. A state's energy is its cell's less the perfect cell's, with its electrons exchanged at the valence band's top and no reservoir for its atoms. Its nearest atoms are in Å from its middle. An atom's moment is the spin in its share of the cell, which can be a neighbour's dangling bond's. A small v is a vacancy.", "notes_with_values_in_HSE06_unless_they_name_another_method": [], "band_gap_eV": {"HSE06": 6.54, "PBE0": 7.28, "r2SCAN": 5.68}, "binding_energies": {"at_fixed_charge": [{"reaction": "v_O(+2) + v_O(+2) → v_O–v_O(+4)", "binding_eV": {"HSE06": -1.42, "PBE0": -1.42, "r2SCAN": -1.45, "r2SCAN_in_the_large_cell": -1.41}}, {"reaction": "v_O(+1) + v_O(+2) → v_O–v_O(+3)", "binding_eV": {"HSE06": -0.53, "PBE0": -0.53, "r2SCAN": -0.53, "r2SCAN_in_the_large_cell": -0.5}}, {"reaction": "v_O(+1) + v_O(+1) → v_O–v_O(+2)", "binding_eV": {"HSE06": -0.3, "PBE0": -0.31, "r2SCAN": -0.38, "r2SCAN_in_the_large_cell": -0.36}}, {"reaction": "v_O(0) + v_O(+1) → v_O–v_O(+1)", "binding_eV": {"HSE06": 0.37, "PBE0": 0.36, "r2SCAN": 0.38, "r2SCAN_in_the_large_cell": 0.39}}, {"reaction": "v_O(0) + v_O(0) → v_O–v_O(0)", "binding_eV": {"HSE06": 0.11, "PBE0": 0.11, "r2SCAN": 0.12, "r2SCAN_in_the_large_cell": 0.14}}], "by_fermi_level_in_HSE06": [{"fermi_level": "the valence band's top", "reaction": "v_O(+2) + v_O(+2) → v_O–v_O(+4)", "binding_eV": {"HSE06": -1.42}}, {"fermi_level": "mid-gap", "reaction": "v_O(+1) + v_O(+1) + e⁻ → v_O–v_O(+1)", "binding_eV": {"HSE06": -0.14}}, {"fermi_level": "the conduction band's bottom", "reaction": "v_O(0) + v_O(0) → v_O–v_O(0)", "binding_eV": {"HSE06": 0.11}}], "between_neutral_defects_in_HSE06": {"binding_eV": {"HSE06": 0.11}, "with_their_carriers_in_the_crystal": []}, "further_apart_in_r2SCAN": {"charge": 4, "about": "Some pairings beyond nearest neighbours, on the nearest pair's kinds of site, each relaxed once at its spin, with no search. A negative energy means that it's bound more strongly.", "pairings": [{"sites_apart_Å": 4.21, "energy_above_the_nearest_pair_eV": {"r2SCAN": 0.21}}]}}, "stable_charges_in_HSE06": [4, 3, 2, 1, 0], "charge_transition_levels": [{"transition": "(+4/+3)", "above_valence_band_eV": {"HSE06": 1.67, "PBE0": 2.04, "r2SCAN": 0.84, "r2SCAN_in_the_large_cell": 0.89}, "below_conduction_band_in_HSE06_eV": 4.87}, {"transition": "(+3/+2)", "above_valence_band_eV": {"HSE06": 2.34, "PBE0": 2.71, "r2SCAN": 1.6, "r2SCAN_in_the_large_cell": 1.65}, "below_conduction_band_in_HSE06_eV": 4.21}, {"transition": "(+2/+1)", "above_valence_band_eV": {"HSE06": 3.11, "PBE0": 3.48, "r2SCAN": 2.32, "r2SCAN_in_the_large_cell": 2.35}, "below_conduction_band_in_HSE06_eV": 3.43}, {"transition": "(+1/0)", "above_valence_band_eV": {"HSE06": 4.04, "PBE0": 4.41, "r2SCAN": 3.34, "r2SCAN_in_the_large_cell": 3.34}, "below_conduction_band_in_HSE06_eV": 2.5}], "parts_alone": {"v_O": {"stable_charges_in_HSE06": [2, 1, 0], "charge_transition_levels": [{"transition": "(+2/+1)", "above_valence_band_eV": {"HSE06": 2.56, "PBE0": 2.93, "r2SCAN": 1.76, "r2SCAN_in_the_large_cell": 1.79}, "below_conduction_band_in_HSE06_eV": 3.98}, {"transition": "(+1/0)", "above_valence_band_eV": {"HSE06": 3.78, "PBE0": 4.15, "r2SCAN": 3.08, "r2SCAN_in_the_large_cell": 3.1}, "below_conduction_band_in_HSE06_eV": 2.76}]}}, "states": [{"method": "HSE06", "charge": 4, "stable_for_fermi_levels_eV": [0.0, 1.67], "net_spin_μB": 0, "structure": "A 6-fold site of O is empty. A 6-fold site of O is empty. The two empty sites are 2.97 Å apart.", "energy_eV": {"HSE06": 1132.043}, "of_which_Kumagai_Oba_correction_eV": 2.398, "nearest_atoms": ["Mg -1.05 -1.06 -2.27", "Mg 1.05 1.06 2.27", "Mg -1.06 -1.06 2.27", "Mg 1.06 1.06 -2.27", "Mg 3.38 1.07 0.00", "Mg -3.38 -1.06 0.00", "Mg -1.06 -3.38 0.00", "Mg 1.06 3.38 0.00", "Mg -1.29 1.30 0.00", "Mg 1.29 -1.30 0.00", "O -0.98 0.99 -1.92", "O -0.98 0.99 1.92", "O 0.98 -0.99 1.92", "O 0.98 -0.99 -1.92", "O -3.09 -1.04 2.04", "O 3.09 1.04 -2.04", "O 3.09 1.04 2.04", "O -3.09 -1.04 -2.04", "O 1.04 3.10 -2.04", "O -1.04 -3.10 -2.04", "O -1.04 -3.10 2.04", "O 1.04 3.10 2.04", "O -3.11 -3.11 -0.01", "O 3.11 3.11 0.00"]}, {"method": "HSE06", "charge": 3, "stable_for_fermi_levels_eV": [1.67, 2.34], "net_spin_μB": 1, "structure": "A 6-fold site of O is empty. A 6-fold site of O is empty. The two empty sites are 2.97 Å apart. Its largest moments, in μB, are 0.19 on Mg and 0.19 on Mg.", "energy_eV": {"HSE06": 1133.71}, "of_which_Kumagai_Oba_correction_eV": 1.284, "nearest_atoms": ["Mg 1.05 2.25 1.05", "Mg 1.05 -2.26 1.05", "Mg 1.21 0.00 -1.20", "Mg -1.05 2.26 -1.05", "Mg -1.20 0.00 1.21", "Mg -1.05 -2.26 -1.05", "Mg 1.05 0.00 3.33", "Mg 3.34 0.00 1.06", "Mg -1.05 0.00 -3.34", "Mg -3.34 0.00 -1.06", "O -1.02 2.03 1.02", "O 1.02 2.03 -1.02", "O 1.02 -2.03 -1.02", "O -1.02 -2.03 1.02", "O -1.04 -2.06 -3.10", "O 1.04 2.06 3.10", "O 3.10 0.00 3.10", "O -3.10 0.00 -3.10", "O -1.04 2.06 -3.10", "O 1.04 -2.06 3.10", "O -3.10 -2.06 -1.04", "O -3.11 2.06 -1.04", "O 3.11 -2.06 1.04", "O 3.11 2.06 1.04"]}, {"method": "HSE06", "charge": 2, "stable_for_fermi_levels_eV": [2.34, 3.11], "net_spin_μB": 0, "structure": "A 6-fold site of O is empty. A 6-fold site of O is empty. The two empty sites are 2.97 Å apart.", "energy_eV": {"HSE06": 1136.046}, "of_which_Kumagai_Oba_correction_eV": 0.505, "nearest_atoms": ["Mg -1.13 1.14 0.00", "Mg 1.14 -1.14 0.00", "Mg 1.03 1.03 2.22", "Mg 1.04 1.04 -2.22", "Mg -1.03 -1.03 -2.22", "Mg -1.04 -1.04 2.22", "Mg 3.30 1.05 0.00", "Mg 1.05 3.30 0.00", "Mg -3.30 -1.05 0.00", "Mg -1.05 -3.30 0.00", "O -3.11 -1.05 2.06", "O 3.11 1.04 -2.06", "O -3.12 -1.05 -2.06", "O 3.12 1.05 2.06", "O -1.05 -3.12 -2.06", "O 1.05 3.12 -2.06", "O 1.05 3.12 2.07", "O -1.05 -3.12 2.07", "O -3.12 -3.12 0.00", "O 3.12 3.12 0.00"], "next_state_found": {"method": "HSE06", "higher_by_eV": {"HSE06": 0.11}, "net_spin_μB": 2, "structure": "A 6-fold site of O is empty. A 6-fold site of O is empty. The two empty sites are 2.97 Å apart. Its largest moments, in μB, are 0.27 on Mg, 0.27 on Mg, 0.12 on Mg, 0.12 on Mg, 0.12 on Mg and 0.12 on Mg."}}, {"method": "HSE06", "charge": 1, "stable_for_fermi_levels_eV": [3.11, 4.04], "net_spin_μB": 1, "structure": "A 6-fold site of O is empty. A 6-fold site of O is empty. The two empty sites are 2.97 Å apart. Its largest moments, in μB, are 0.10 on Mg, 0.10 on Mg, 0.10 on Mg and 0.10 on Mg.", "energy_eV": {"HSE06": 1139.158}, "of_which_Kumagai_Oba_correction_eV": 0.073, "nearest_atoms": ["Mg -1.10 0.00 -1.10", "Mg 1.10 0.00 1.10", "Mg -1.04 -2.17 1.04", "Mg -1.04 2.17 1.04", "Mg 1.04 2.17 -1.04", "Mg 1.04 -2.17 -1.04", "Mg -3.23 0.00 1.05", "Mg -1.05 0.00 3.24", "Mg 3.24 0.00 -1.05", "Mg 1.05 0.00 -3.24"]}, {"method": "HSE06", "charge": 0, "stable_for_fermi_levels_eV": [4.04, 6.54], "net_spin_μB": 0, "structure": "A 6-fold site of O is empty. A 6-fold site of O is empty. The two empty sites are 2.97 Å apart.", "energy_eV": {"HSE06": 1143.195}, "of_which_Kumagai_Oba_correction_eV": 0, "nearest_atoms": ["Mg -1.06 0.00 -1.06", "Mg 1.06 0.00 1.06", "Mg 1.05 2.12 -1.05", "Mg -1.05 -2.12 1.05", "Mg -1.05 2.12 1.05", "Mg 1.05 -2.12 -1.05", "Mg 1.05 0.00 -3.17", "Mg -3.17 0.00 1.05", "Mg 3.17 0.00 -1.05", "Mg -1.06 0.00 3.17"]}], "search": {"charges_tried": [-2, -1, 0, 1, 2, 3, 4], "r2SCAN_relaxations_in_the_small_cell": 295, "r2SCAN_relaxations_in_the_main_cell": 14, "HSE06_relaxations": 6}, "host_crystal": {"lattice": "relaxed in r²SCAN", "primitive_cell_Å": ["2.1022 -2.1022 0.0000", "-2.1022 0.0000 -2.1022", "2.1022 2.1022 0.0000"], "atoms_Å": ["Mg 0.0000 0.0000 0.0000", "O 2.1022 0.0000 0.0000"], "static_permittivity_in_r2SCAN_xx_yy_zz": [9.8, 9.8, 9.8], "supercells": {"small": {"atoms": 78, "nearest_image_Å": 9.9}, "main": {"atoms": 160, "nearest_image_Å": 12.6, "matrix": [[1, 4, 5], [-1, -2, 3], [3, -2, -1]], "k_point": [0.23, -0.23, -0.25]}, "large": {"atoms": 350, "nearest_image_Å": 16}}}, "run_times": ["search of many r²SCAN relaxations, four at a time, in the small cell, 10 runs (76 to 77 atoms): 364 to 1,529 s each on 16 vCPUs (AMD EPYC).", "r²SCAN relaxation, in the main cell, 16 runs: 43 to 145 s each on 8 vCPUs (AMD EPYC).", "HSE06 band edges, in the primitive cell (2 atoms): 10 s on 32 vCPUs (AMD EPYC).", "r²SCAN band edges, in the primitive cell, 2 runs (2 atoms): 6 to 21 s each on 32 vCPUs (AMD EPYC).", "HSE06 relaxation, in the main cell, 7 runs: 5 to 9 s each on one H100.", "r²SCAN relaxation, in the large cell, 6 runs: 5 to 10 s each on one H100.", "PBE0 relaxation, in the main cell, 6 runs: 5 to 8 s each on one H100.", "PBE0 band edges, in the primitive cell (2 atoms): 7 s on 32 vCPUs (AMD EPYC)."]}